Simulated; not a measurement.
{"formula": "RbKCo2Cl8", "space_group": "P-1", "property": "effective masses", "method": {"name": "r²SCAN+U+rVV10 without spin–orbit coupling or phonons, as the bare bands' conductivity masses, averaged over each edge's carriers at 300 K", "program": "The DFT code and BoltzTraP2 26.3.1"}, "notes": ["A carrier's mass is the harmonic mean over directions.", "The distance to the next band is the least at one k-point, among the states within 0.1 eV of the edge.", "The moments are held in their order, which a real crystal may have lost at 300 K. Another order, even of nearly the same energy, can halve or double a heavy mass.", "Values are capped at 50 mₑ. A heavier mass is only rough, and the interpolation's noise can make it far too light.", "These masses can depend strongly on the U, and with the same U two codes differed by a quarter in one of our tests. Real carriers in such a crystal may hop as small polarons, which are left out.", "The remaining notes are on the crystal's structure and ground state.", "In our tests on five chlorides and bromides, the gap in r²SCAN with a U was up to 1.5 eV too narrow.", "r²SCAN+U+rVV10 can choose the wrong magnetic order, or give one to a crystal that really has none.", "With a U, an order of the d orbitals can distort a crystal far more than it really does."], "caution": "Some of these results are doubtful; see the notes after them.", "structure": {"cell": {"a": 6.529, "b": 6.611, "c": 9.754, "alpha": 90.22, "beta": 109.54, "gamma": 118.44}, "sites": [["Rb", "1a", 0, 0, 0], ["K", "1g", 0, 0.5, 0.5], ["Co", "2i", 0.491, 0.7468, 0.2265], ["Cl", "2i", 0.1151, 0.1603, 0.6923], ["Cl", "2i", 0.2699, 0.4375, 0.3037], ["Cl", "2i", 0.3185, 0.6613, 0.986], ["Cl", "2i", 0.4906, 0.052, 0.3104]], "relaxed_in": "r²SCAN+U+rVV10 (U = 2.3 eV on Co)", "starting_structure": "a calculated one from the Alexandria database"}, "values": {"electron_mass_mₑ": 36, "electron_masses_by_direction_mₑ": {"at 8° from c": 18, "at 8° from b": 40, "normal to the bc plane": "over 50"}, "electron_density_of_states_mass_mₑ": 12, "effective_density_of_conduction_states_at_300_K_per_cm3": 1.1e+21, "distance_to_the_next_conduction_band_of_its_spin_eV": 0.01, "hole_mass_mₑ": 6.9, "hole_masses_by_direction_mₑ": {"at 12° from c": 3.0, "at 11° from b": 12, "normal to the bc plane": "over 50"}, "hole_density_of_states_mass_mₑ": 8.0, "effective_density_of_valence_states_at_300_K_per_cm3": 5.7e+20, "distance_to_the_next_valence_band_of_its_spin_eV": 0.03}, "ground_state": {"method": "r²SCAN+U+rVV10", "program": "dft", "energy_above_hull_meV_per_atom": 84, "magnetic_order": "antiferromagnetic"}, "notes_on_the_results": {"notes": ["Electrons: 17.7 mₑ at 8° from c, 39.5 at 8° from b and 400 normal to the bc plane, with a harmonic mean of 35.5. Their density-of-states mass, with all bands and valleys, is 12.2 mₑ. At the edge's own wavevector, the next band of its spin lies 0.07 eV higher. Among the states within 0.1 eV of the edge, that vertical distance falls to about 0.01 eV.", "Holes: 2.97 mₑ at 12° from c, 12.0 at 11° from b and 62 normal to the bc plane, with a harmonic mean of 6.88. Their density-of-states mass, with all bands and valleys, is 8.00 mₑ. At the edge's own wavevector, the next band of its spin lies 0.23 eV lower. Among the states within 0.1 eV of the edge, that vertical distance falls to about 0.03 eV.", "The gap of these bands, 1.47 eV, is well under HSE06's, 2.52, but HSE06 can overstate the gaps of such compounds, so either may be the nearer.", "The magnetic cell is twice as large as the crystal's primitive cell. That folds the bands, so the next band can be the same one, brought from another wavevector.", "The remaining notes are on the crystal's structure and ground state.", "The crystal's relaxation began in space group R-3 with 12 atoms in the primitive cell, and didn't keep that symmetry."], "on_the_method": {"known_error": "We have no test on magnets or on bands as narrow as its electrons' and holes', whose masses depend strongly on the functional and the U, and whose real carriers often hop as small polarons."}}, "run_times": {"this_property": ["r²SCAN+U+rVV10 single point with band energies, 5 runs (24 atoms, 60 k-points, spin-polarised): from 39 s (bands at 1 k-point) to 5.2 min (bands at 292 k-points) on 16 vCPUs (Intel Xeon), summing to 14 min.", "BoltzTraP2, band interpolation and Boltzmann transport (24 atoms, 28 bands, 314 irreducible k-points): 5 s on 4 vCPUs (AMD EPYC).", "Together these used 3.7 vCPU-hours."]}}